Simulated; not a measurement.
{"formula": "NaClO4", "space_group": "Pnma", "property": "electronic permittivity and Born charges", "method": {"name": "HSE06 perturbation theory, with the ions held, on the structure from r²SCAN", "program": "dft", "known_error": "In our tests of HSE06 on 19 crystals without moments, the electronic permittivity was typically 2% from the measured one, and at worst 35% too low."}, "notes": ["The indices and the reflectance, at normal incidence, hold well below the gap and above the vibrations, and the polarisability is by Clausius and Mossotti's relation. A single permittivity is a mean over directions, and the single index and the reflectance follow from the mean electronic permittivity. The principal indices are listed lowest first, and the birefringence is their spread.", "Tensors have x along a and y in the plane of a and b, and a Born tensor is that of the atom at its site's listed position, with a row for each direction of the field. An element's sites are numbered in the structure's order.", "The remaining notes are on the crystal's structure and ground state.", "A real form can lie above another if it is made at high pressure or temperature. DFT can also misrank two forms, as r²SCAN puts rutile above anatase, and hcp Co above bcc.", "The gap in r²SCAN is typically 20 to 30% too narrow, by our tests."], "caution": "Some of these results are doubtful; see the notes after them.", "structure": {"cell": {"a": 7.759, "b": 5.467, "c": 7.193}, "sites": [["Na", "4c", 0.2064, 0.25, 0.2074], ["Cl", "4c", 0.0448, 0.25, 0.6765], ["O", "4c", 0.1945, 0.25, 0.5567], ["O", "4c", 0.3888, 0.25, 0.9319], ["O", "8d", 0.0486, 0.0329, 0.7931]], "relaxed_in": "r²SCAN", "starting_structure": "a calculated one from the Materials Project"}, "values": {"electronic_permittivity": 2.17, "refractive_index": 1.47, "principal_refractive_indices": [1.464, 1.47, 1.485], "birefringence": 0.021, "reflectance_below_the_gap": 0.037, "electronic_polarisability_Å3_per_formula_unit": 5.11, "electronic_permittivity_tensor": [[2.16, 0, 0], [0, 2.21, 0], [0, 0, 2.14]], "born_charges_e": [{"site": "Na", "mean": 1.21, "tensor": [[1.18, 0, -0.24], [0, 1.28, 0], [-0.23, 0, 1.15]]}, {"site": "Cl", "mean": 3.19, "tensor": [[3.17, 0, 0.11], [0, 3.35, 0], [-0.01, 0, 3.06]]}, {"site": "O1", "mean": -1.07, "tensor": [[-1.32, 0, 0.42], [0, -0.75, 0], [0.5, 0, -1.13]]}, {"site": "O2", "mean": -1.08, "tensor": [[-1.46, 0, 0.5], [0, -0.74, 0], [0.51, 0, -1.04]]}, {"site": "O3", "mean": -1.13, "tensor": [[-0.78, 0, -0.03], [0.01, -1.57, 0.51], [0, 0.49, -1.02]]}]}, "measured": ["Measured on NaClO4 (orthorhombic, Cmcm): refractive index 1.4617 (at 589 nm).", "Measured on NaClO4 (Cmcm): refractive index 1.46 (at 589 nm).", "Measured on NaClO4 (Cmcm): refractive index 1.4617 (at 589 nm, anisotropic crystal).", "Measured on NaClO4 (Cmcm): size of the birefringence 0.012."], "ground_state": {"method": "r²SCAN", "program": "dft", "energy_above_hull_meV_per_atom": 83, "magnetic_order": "none"}, "notes_on_the_results": {"notes": ["The structure's stability wasn't tested in HSE06. In r²SCAN a vibration at Γ is imaginary, at 36i cm⁻¹.", "The remaining notes are on the crystal's structure and ground state.", "Another structure of this formula, a measured one (COD 8103733) in space group Cmcm, lies 17 meV per atom below the crystal."]}, "run_times": {"this_property": ["HSE06 single point (24 atoms, 8 k-points): 21 s on 16 vCPUs (Intel Xeon).", "HSE06 DFPT permittivity and Born charges with their ground state (24 atoms, 8 k-points, further k-points of its own for the field's response): 74 s on 16 vCPUs (Intel Xeon).", "Together these used 25 vCPU-minutes."]}}